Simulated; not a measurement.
{"formula": "Cs2LiYAt6", "space_group": "Fm-3m", "property": "band gap", "method": {"name": "HSE06, without phonons or spin–orbit coupling, but for the values that name the coupling", "program": "dft", "known_error": "We have no test against measurement on compounds of At, and in our tests on ten ionic halides to which it gave 4 to 6 eV, HSE06 was 1.1 to 2.6 eV narrower than the measured band gap."}, "notes": ["The change that spin–orbit coupling makes to the gap is from HSE06 made self-consistent with it.", "The remaining notes are on the crystal's structure and ground state.", "Nearly all the compounds of At from which the hull is built are copies of like elements' compounds, so a missing competing phase is likelier than usual.", "Spin–orbit coupling, left out unless a result names it, is strong in At. In our r²SCAN tests it raised four astatides' formation energies by 0.2 eV per At atom, lowered KAtF₄'s by as much, and narrowed the astatides' gaps by up to 0.9 eV."], "structure": {"cell": {"a": 12.193}, "sites": [["Cs", "8c", 0.25, 0.25, 0.25], ["Li", "4a", 0, 0, 0], ["Y", "4b", 0.5, 0.5, 0.5], ["At", "24e", 0.2469, 0, 0]], "relaxed_in": "r²SCAN+rVV10", "starting_structure": "a guess, made by putting other elements into another crystal's structure, with its cell estimated from like compounds, by learned potentials and a fit to DFT's volumes"}, "values": {"band_gap_eV": 3.5, "gap_type": "direct", "valence_top_at": "Γ", "conduction_bottom_at": "Γ", "least_direct_gap_eV": 3.5, "band_gap_with_spin_orbit_eV": 2.86, "least_direct_gap_with_spin_orbit_eV": 2.86}, "ground_state": {"method": "r²SCAN+rVV10", "program": "dft", "energy_above_hull_meV_per_atom": 13, "band_gap_eV": 2.97, "band_gap_with_spin_orbit_eV": 2.38, "magnetic_order": "none"}, "run_times": {"this_property": ["HSE06 single point with band energies (10 atoms, 3×3×3 k-mesh, bands at 3 k-points): 67 s on 16 vCPUs (Intel Xeon).", "HSE06 single point (10 atoms, 2×2×2 k-mesh): 20 s on 16 vCPUs (Intel Xeon).", "HSE06+SOC single point (10 atoms, 2×2×2 k-mesh): 3.9 min on 16 vCPUs (Intel Xeon).", "Together these used 85 vCPU-minutes."]}}